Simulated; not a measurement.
{"material": "amorphous ErYO₃ on GaN", "family": "amorphous insulators on GaN and silicon carbide", "design": {"channel": "GaN", "host": "Y", "guest": "Er", "share": 0.5, "nitrogen": 0}, "what": "one periodic stack of amorphous ErYO₃ and GaN(0001), with two interfaces", "formula": "Er21Ga120Y21H18N120O72", "method": "Quenched from the melt with the learned potential PET-MAD, and partly relaxed in r²SCAN (our DFT code) with the channel's inner planes held. The barriers use this stack's line-up, HSE06 edges for the channel, and dielectric-dependent PBE0 edges for the vibrating glass. The channel is two mirrored halves, whose backs are capped with hydrogen and face each other across a gap.", "check_against_measurements": {"summary": "Barriers for holes were compared with 18 photoemission values from three groups, mostly of simple oxides on GaN. A change of insulator within one group's values was 0.63 eV off, against 1.03 eV for predicting no change, but among the metal oxides alone it was hardly better than predicting no change. Barriers for electrons failed the same check (1.6 eV off, no better than no change), and oxynitrides, the interface's own dipole and the other properties are unchecked.", "properties": {"barrier for holes": {"bar": "missed, with an error in a change of 0.63 eV, where 0.5 was allowed and predicting no change gives 1.03", "least_change_taken_as_resolved": "0.65 eV"}}, "failed": {"barrier for electrons": "an error in a change of 1.63 eV, against a bar of 0.50 and 1.60 for predicting no change"}}, "known_limit": "Against 12 measured cases on GaN and SiC, ten of this method's conduction edges were within about 0.8 eV, as often high as low. MgO's was about 3 eV too low, and that of an oxide of Al and Ti 1.5 eV too high. So a change in the barrier for electrons between insulators was no better than predicting none. Where our DFT code holds a lanthanide's 4f shell in the core, it uses pslibrary's PAW files with an added f projector. That projector was set by agreement with VASP, so a repeat in VASP isn't wholly independent.", "caveats": ["The learned potential treated Er as Y. DFT has Er with its 4f shell in the core, so the edges leave out any 4f levels.", "By our own rule, a cell is partly crystallised if its cations' strongest Bragg peak is over half a perfect crystal's. Glassy ones have 0.15 to 0.4 of it, and some lie between.", "The hybrid's gaps of these glasses can miss those of real films by about 2 eV either way. Silica's is 9.9 eV against a measured 8.9 (Afanas'ev and Stesmans, 2000), and MgO's barriers on GaN are 2.3 eV for holes and 0.1 for electrons, against a measured 1.2 and 2.8 (Supardan and colleagues, 2019)."], "quench_ps": 13.8, "partly_crystallised": false, "strongest_bragg_peak_of_the_cations": 0.429, "barriers_ev": {"electrons": 0.572, "holes": 1.695}, "r2scan_gap_at_one_k_point_ev": 2.397, "largest_force_left_ev_angstrom": 0.422, "structure_from_learned_potential": {"lattice_angstrom": [[9.567, 5.524, 0.0], [-9.567, 5.524, 0.0], [0.0, 0.0, 45.974]], "sites_fractional": [["Ga", 0.016, 0.4963, 0.6068], ["Ga", 0.1574, 0.8262, 0.6095], ["Ga", 0.0031, 0.002, 0.6112], ["Ga", 0.1662, 0.329, 0.6129], ["Ga", 0.3381, 0.6765, 0.6115], ["Ga", 0.3389, 0.1589, 0.6123], ["Ga", 0.4896, 0.49, 0.6115], ["Ga", 0.6697, 0.8242, 0.6107], ["Ga", 0.5038, 0.9995, 0.6128], ["Ga", 0.6734, 0.3443, 0.6111], ["Ga", 0.8357, 0.6689, 0.6098], ["Ga", 0.8245, 0.1575, 0.608], ["N", 0.1736, 0.6709, 0.5945], ["N", 0.3332, 0.9913, 0.5974], ["N", 0.1741, 0.1673, 0.5978], ["N", 0.3279, 0.5008, 0.5981], ["N", 0.5086, 0.8371, 0.597], ["N", 0.4999, 0.3295, 0.5971], ["N", 0.6616, 0.6545, 0.5962], ["N", 0.8333, 0.9934, 0.5962], ["N", 0.6622, 0.1701, 0.5967], ["N", 0.8453, 0.504, 0.5968], ["N", 0.998, 0.8359, 0.5954], ["N", 0.9985, 0.32, 0.5956], ["Ga", 0.1685, 0.6682, 0.553], ["Ga", 0.3338, 0.999, 0.5546], ["Ga", 0.168, 0.167, 0.5549], ["Ga", 0.3322, 0.5002, 0.5549], ["Ga", 0.5013, 0.8343, 0.5545], ["Ga", 0.4997, 0.3327, 0.5545], ["Ga", 0.6657, 0.6648, 0.554], ["Ga", 0.8334, 0.9983, 0.5539], ["Ga", 0.665, 0.167, 0.5541], ["Ga", 0.8346, 0.5004, 0.554], ["Ga", 0.9998, 0.834, 0.5535], ["Ga", 0.0003, 0.3309, 0.5534], ["N", 0.0, 0.5, 0.5399], ["N", 0.1667, 0.8333, 0.5399], ["N", 0.0, 0.0, 0.5399], ["N", 0.1667, 0.3333, 0.5399], ["N", 0.3333, 0.6667, 0.5399], ["N", 0.3333, 0.1667, 0.5399], ["N", 0.5, 0.5, 0.5399], ["N", 0.6667, 0.8333, 0.5399], ["N", 0.5, 0.0, 0.5399], ["N", 0.6667, 0.3333, 0.5399], ["N", 0.8333, 0.6667, 0.5399], ["N", 0.8333, 0.1667, 0.5399], ["Ga", 0.0, 0.5, 0.4973], ["Ga", 0.1667, 0.8333, 0.4973], ["Ga", 0.0, 0.0, 0.4973], ["Ga", 0.1667, 0.3333, 0.4973], ["Ga", 0.3333, 0.6667, 0.4973], ["Ga", 0.3333, 0.1667, 0.4973], ["Ga", 0.5, 0.5, 0.4973], ["Ga", 0.6667, 0.8333, 0.4973], ["Ga", 0.5, 0.0, 0.4973], ["Ga", 0.6667, 0.3333, 0.4973], ["Ga", 0.8333, 0.6667, 0.4973], ["Ga", 0.8333, 0.1667, 0.4973], ["N", 0.1667, 0.6667, 0.4834], ["N", 0.3333, 1.0, 0.4834], ["N", 0.1667, 0.1667, 0.4834], ["N", 0.3333, 0.5, 0.4834], ["N", 0.5, 0.8333, 0.4834], ["N", 0.5, 0.3333, 0.4834], ["N", 0.6667, 0.6667, 0.4834], ["N", 0.8333, 1.0, 0.4834], ["N", 0.6667, 0.1667, 0.4834], ["N", 0.8333, 0.5, 0.4834], ["N", 0.0, 0.8333, 0.4834], ["N", 1.0, 0.3333, 0.4834], ["Ga", 0.1667, 0.6667, 0.4408], ["Ga", 0.3333, 1.0, 0.4408], ["Ga", 0.1667, 0.1667, 0.4408], ["Ga", 0.3333, 0.5, 0.4408], ["Ga", 0.5, 0.8333, 0.4408], ["Ga", 0.5, 0.3333, 0.4408], ["Ga", 0.6667, 0.6667, 0.4408], ["Ga", 0.8333, 1.0, 0.4408], ["Ga", 0.6667, 0.1667, 0.4408], ["Ga", 0.8333, 0.5, 0.4408], ["Ga", 0.0, 0.8333, 0.4408], ["Ga", 1.0, 0.3333, 0.4408], ["N", 0.0, 0.5, 0.4269], ["N", 0.1667, 0.8333, 0.4269], ["N", 0.0, 0.0, 0.4269], ["N", 0.1667, 0.3333, 0.4269], ["N", 0.3333, 0.6667, 0.4269], ["N", 0.3333, 0.1667, 0.4269], ["N", 0.5, 0.5, 0.4269], ["N", 0.6667, 0.8333, 0.4269], ["N", 0.5, 0.0, 0.4269], ["N", 0.6667, 0.3333, 0.4269], ["N", 0.8333, 0.6667, 0.4269], ["N", 0.8333, 0.1667, 0.4269], ["Ga", 0.0, 0.5, 0.3843], ["Ga", 0.1667, 0.8333, 0.3843], ["Ga", 0.0, 0.0, 0.3843], ["Ga", 0.1667, 0.3333, 0.3843], ["Ga", 0.3333, 0.6667, 0.3843], ["Ga", 0.3333, 0.1667, 0.3843], ["Ga", 0.5, 0.5, 0.3843], ["Ga", 0.6667, 0.8333, 0.3843], ["Ga", 0.5, 0.0, 0.3843], ["Ga", 0.6667, 0.3333, 0.3843], ["Ga", 0.8333, 0.6667, 0.3843], ["Ga", 0.8333, 0.1667, 0.3843], ["N", 0.1667, 0.6667, 0.3704], ["N", 0.3333, 1.0, 0.3704], ["N", 0.1667, 0.1667, 0.3704], ["N", 0.3333, 0.5, 0.3704], ["N", 0.5, 0.8333, 0.3704], ["N", 0.5, 0.3333, 0.3704], ["N", 0.6667, 0.6667, 0.3704], ["N", 0.8333, 1.0, 0.3704], ["N", 0.6667, 0.1667, 0.3704], ["N", 0.8333, 0.5, 0.3704], ["N", 0.0, 0.8333, 0.3704], ["N", 1.0, 0.3333, 0.3704], ["H", 0.3333, 1.0, 0.3482], ["H", 0.1667, 0.1667, 0.3482], ["H", 0.3333, 0.5, 0.3482], ["H", 0.5, 0.8333, 0.3482], ["H", 0.6667, 0.6667, 0.3482], ["H", 0.6667, 0.1667, 0.3482], ["H", 0.8333, 0.5, 0.3482], ["H", 0.0, 0.8333, 0.3482], ["H", 1.0, 0.3333, 0.3482], ["Ga", 0.9965, 0.4953, 0.0], ["Ga", 0.1676, 0.8361, 0.9989], ["Ga", 0.003, 0.0025, 0.0014], ["Ga", 0.1725, 0.3353, 0.9986], ["Ga", 0.3252, 0.6666, 0.0019], ["Ga", 0.3372, 0.1651, 0.0006], ["Ga", 0.4943, 0.4994, 0.0022], ["Ga", 0.6603, 0.8269, 0.9963], ["Ga", 0.503, 0.0007, 0.9996], ["Ga", 0.6653, 0.3416, 0.9981], ["Ga", 0.8441, 0.6744, 0.0019], ["Ga", 0.8282, 0.165, 0.9997], ["N", 0.1584, 0.6665, 0.0145], ["N", 0.3352, 0.9977, 0.014], ["N", 0.1716, 0.17, 0.0141], ["N", 0.3293, 0.5012, 0.015], ["N", 0.4993, 0.8314, 0.0135], ["N", 0.5, 0.3351, 0.0146], ["N", 0.6685, 0.6673, 0.0129], ["N", 0.8275, 0.9957, 0.0123], ["N", 0.6666, 0.1735, 0.013], ["N", 0.8331, 0.5012, 0.0141], ["N", 0.0065, 0.8396, 0.0153], ["N", 0.001, 0.3288, 0.0128], ["Ga", 0.1651, 0.667, 0.0565], ["Ga", 0.3334, 0.9992, 0.0563], ["Ga", 0.1679, 0.1679, 0.0564], ["Ga", 0.332, 0.4995, 0.057], ["Ga", 0.5007, 0.8332, 0.056], ["Ga", 0.5007, 0.3333, 0.0566], ["Ga", 0.6672, 0.6677, 0.056], ["Ga", 0.8318, 0.9988, 0.0556], ["Ga", 0.6666, 0.168, 0.0559], ["Ga", 0.8331, 0.4996, 0.0564], ["Ga", 0.0017, 0.8342, 0.0571], ["Ga", 0.0007, 0.3327, 0.0558], ["N", 0.0, 0.5, 0.0704], ["N", 0.1667, 0.8333, 0.0704], ["N", 0.0, 0.0, 0.0704], ["N", 0.1667, 0.3333, 0.0704], ["N", 0.3333, 0.6667, 0.0704], ["N", 0.3333, 0.1667, 0.0704], ["N", 0.5, 0.5, 0.0704], ["N", 0.6667, 0.8333, 0.0704], ["N", 0.5, 0.0, 0.0704], ["N", 0.6667, 0.3333, 0.0704], ["N", 0.8333, 0.6667, 0.0704], ["N", 0.8333, 0.1667, 0.0704], ["Ga", 0.0, 0.5, 0.113], ["Ga", 0.1667, 0.8333, 0.113], ["Ga", 0.0, 0.0, 0.113], ["Ga", 0.1667, 0.3333, 0.113], ["Ga", 0.3333, 0.6667, 0.113], ["Ga", 0.3333, 0.1667, 0.113], ["Ga", 0.5, 0.5, 0.113], ["Ga", 0.6667, 0.8333, 0.113], ["Ga", 0.5, 0.0, 0.113], ["Ga", 0.6667, 0.3333, 0.113], ["Ga", 0.8333, 0.6667, 0.113], ["Ga", 0.8333, 0.1667, 0.113], ["N", 0.1667, 0.6667, 0.1269], ["N", 0.3333, 1.0, 0.1269], ["N", 0.1667, 0.1667, 0.1269], ["N", 0.3333, 0.5, 0.1269], ["N", 0.5, 0.8333, 0.1269], ["N", 0.5, 0.3333, 0.1269], ["N", 0.6667, 0.6667, 0.1269], ["N", 0.8333, 1.0, 0.1269], ["N", 0.6667, 0.1667, 0.1269], ["N", 0.8333, 0.5, 0.1269], ["N", 0.0, 0.8333, 0.1269], ["N", 1.0, 0.3333, 0.1269], ["Ga", 0.1667, 0.6667, 0.1695], ["Ga", 0.3333, 1.0, 0.1695], ["Ga", 0.1667, 0.1667, 0.1695], ["Ga", 0.3333, 0.5, 0.1695], ["Ga", 0.5, 0.8333, 0.1695], ["Ga", 0.5, 0.3333, 0.1695], ["Ga", 0.6667, 0.6667, 0.1695], ["Ga", 0.8333, 1.0, 0.1695], ["Ga", 0.6667, 0.1667, 0.1695], ["Ga", 0.8333, 0.5, 0.1695], ["Ga", 0.0, 0.8333, 0.1695], ["Ga", 1.0, 0.3333, 0.1695], ["N", 0.0, 0.5, 0.1834], ["N", 0.1667, 0.8333, 0.1834], ["N", 0.0, 0.0, 0.1834], ["N", 0.1667, 0.3333, 0.1834], ["N", 0.3333, 0.6667, 0.1834], ["N", 0.3333, 0.1667, 0.1834], ["N", 0.5, 0.5, 0.1834], ["N", 0.6667, 0.8333, 0.1834], ["N", 0.5, 0.0, 0.1834], ["N", 0.6667, 0.3333, 0.1834], ["N", 0.8333, 0.6667, 0.1834], ["N", 0.8333, 0.1667, 0.1834], ["Ga", 0.0, 0.5, 0.226], ["Ga", 0.1667, 0.8333, 0.226], ["Ga", 0.0, 0.0, 0.226], ["Ga", 0.1667, 0.3333, 0.226], ["Ga", 0.3333, 0.6667, 0.226], ["Ga", 0.3333, 0.1667, 0.226], ["Ga", 0.5, 0.5, 0.226], ["Ga", 0.6667, 0.8333, 0.226], ["Ga", 0.5, 0.0, 0.226], ["Ga", 0.6667, 0.3333, 0.226], ["Ga", 0.8333, 0.6667, 0.226], ["Ga", 0.8333, 0.1667, 0.226], ["N", 0.1667, 0.6667, 0.2399], ["N", 0.3333, 1.0, 0.2399], ["N", 0.1667, 0.1667, 0.2399], ["N", 0.3333, 0.5, 0.2399], ["N", 0.5, 0.8333, 0.2399], ["N", 0.5, 0.3333, 0.2399], ["N", 0.6667, 0.6667, 0.2399], ["N", 0.8333, 1.0, 0.2399], ["N", 0.6667, 0.1667, 0.2399], ["N", 0.8333, 0.5, 0.2399], ["N", 0.0, 0.8333, 0.2399], ["N", 1.0, 0.3333, 0.2399], ["H", 0.3333, 1.0, 0.2621], ["H", 0.1667, 0.1667, 0.2621], ["H", 0.3333, 0.5, 0.2621], ["H", 0.5, 0.8333, 0.2621], ["H", 0.6667, 0.6667, 0.2621], ["H", 0.6667, 0.1667, 0.2621], ["H", 0.8333, 0.5, 0.2621], ["H", 0.0, 0.8333, 0.2621], ["H", 1.0, 0.3333, 0.2621], ["O", 0.8795, 0.9755, 0.9128], ["Y", 0.6431, 0.6565, 0.873], ["Er", 0.9496, 0.178, 0.6748], ["O", 0.6308, 0.7973, 0.9549], ["Y", 0.364, 0.5722, 0.8097], ["O", 0.403, 0.031, 0.8543], ["O", 0.4758, 0.4985, 0.9623], ["O", 0.6517, 0.8864, 0.7673], ["O", 0.1587, 0.6592, 0.6959], ["O", 0.5887, 0.6595, 0.8239], ["O", 0.1603, 0.8171, 0.8979], ["O", 0.4273, 0.867, 0.717], ["O", 0.1413, 0.7787, 0.8378], ["O", 0.9326, 0.4459, 0.8391], ["O", 0.1108, 0.7923, 0.6488], ["O", 0.4255, 0.8167, 0.8182], ["Y", 0.418, 0.6439, 0.9326], ["O", 0.1153, 0.3957, 0.7955], ["Er", 0.3641, 0.0009, 0.9321], ["O", 0.1826, 0.7966, 0.7733], ["Y", 0.2355, 0.6838, 0.7389], ["O", 0.0225, 0.0821, 0.7076], ["O", 0.2324, 0.5767, 0.9018], ["Y", 0.992, 0.8663, 0.9293], ["Er", 0.9514, 0.5621, 0.6681], ["Y", 0.9197, 0.6253, 0.867], ["O", 0.8087, 0.6746, 0.9027], ["Er", 0.0786, 0.6005, 0.8071], ["Er", 0.3503, 0.3069, 0.9338], ["O", 0.455, 0.4623, 0.6512], ["O", 0.4735, 0.6281, 0.7006], ["Er", 0.6528, 0.8979, 0.8189], ["O", 0.4446, 0.844, 0.91], ["O", 0.8732, 0.6377, 0.8058], ["Y", 0.6801, 0.5746, 0.9419], ["O", 0.957, 0.8675, 0.8599], ["Er", 0.5762, 0.6889, 0.7428], ["O", 0.6105, 0.1616, 0.906], ["Y", 0.9554, 0.8591, 0.6839], ["O", 0.8695, 0.6284, 0.7056], ["Er", 0.1925, 0.0203, 0.748], ["O", 0.2387, 0.1063, 0.9079], ["O", 0.2815, 0.6469, 0.9632], ["Y", 0.8871, 0.0438, 0.8681], ["Er", 0.2926, 0.8781, 0.6749], ["O", 0.1638, 0.3088, 0.6553], ["Y", 0.24, 0.364, 0.7518], ["O", 0.3404, 0.2554, 0.7277], ["Er", 0.6669, 0.2068, 0.6753], ["O", 0.7007, 0.3864, 0.6512], ["O", 0.0223, 0.0169, 0.9621], ["Y", 0.189, 0.9913, 0.8669], ["O", 0.8954, 0.0124, 0.8161], ["O", 0.2276, 0.5764, 0.8427], ["O", 0.6442, 0.5382, 0.7591], ["O", 0.1914, 0.3274, 0.9572], ["Er", 0.6429, 0.4937, 0.8105], ["O", 0.3598, 0.6036, 0.7622], ["O", 0.8738, 0.7068, 0.9622], ["O", 0.4986, 0.522, 0.9061], ["Y", 0.9087, 0.3498, 0.7318], ["Er", 0.8764, 0.6478, 0.7519], ["O", 0.8228, 0.1753, 0.7626], ["Er", 0.8371, 0.2784, 0.8043], ["O", 0.6715, 0.7861, 0.6501], ["O", 0.6743, 0.3851, 0.9577], ["O", 0.8386, 0.6769, 0.6502], ["O", 0.3472, 0.1237, 0.6519], ["Er", 0.6565, 0.9783, 0.9269], ["O", 0.0983, 0.2313, 0.858], ["Y", 0.8784, 0.009, 0.7454], ["O", 0.5094, 0.9994, 0.6549], ["Er", 0.9959, 0.1693, 0.9377], ["O", 0.6529, 0.3066, 0.7965], ["O", 0.1738, 0.8455, 0.9577], ["O", 0.947, 0.5027, 0.9003], ["O", 0.0114, 0.0226, 0.6514], ["Y", 0.1423, 0.2157, 0.8125], ["Er", 0.8051, 0.329, 0.9306], ["Y", 0.5798, 0.86, 0.6801], ["O", 0.1917, 0.0396, 0.8162], ["O", 0.1807, 0.96, 0.7028], ["Er", 0.5915, 0.0351, 0.7438], ["O", 0.9064, 0.2273, 0.8997], ["Er", 0.2429, 0.1825, 0.6809], ["O", 0.9793, 0.5226, 0.7615], ["Y", 0.333, 0.9486, 0.8068], ["O", 0.5197, 0.9992, 0.96], ["O", 0.3665, 0.7232, 0.6515], ["Y", 0.3182, 0.7721, 0.8688], ["Y", 0.6398, 0.5918, 0.674], ["O", 0.6649, 0.8649, 0.8674], ["O", 0.375, 0.3791, 0.7969], ["O", 0.9641, 0.869, 0.7609], ["Y", 0.1205, 0.6408, 0.9338], ["O", 0.3725, 0.167, 0.9612], ["O", 0.6512, 0.2521, 0.7248], ["Y", 0.2518, 0.5276, 0.6749], ["O", 0.4138, 0.071, 0.765], ["O", 0.8159, 0.158, 0.9584], ["Er", 0.6115, 0.2095, 0.8615], ["O", 0.781, 0.1226, 0.6468], ["Y", 0.5296, 0.2976, 0.7539], ["Er", 0.0682, 0.4121, 0.8731], ["O", 0.7569, 0.8075, 0.7127], ["O", 0.6789, 0.4703, 0.8564], ["O", 0.7328, 0.0577, 0.7065], ["O", 0.1024, 0.1497, 0.7659], ["O", 0.9746, 0.4684, 0.9604], ["O", 0.0807, 0.499, 0.6438], ["Er", 0.9757, 0.8657, 0.8112], ["O", 0.1345, 0.4163, 0.7199], ["O", 0.7199, 0.1215, 0.8367], ["O", 0.8891, 0.3446, 0.6863]]}, "structure_after_r2scan": {"lattice_angstrom": [[9.567, 5.524, 0.0], [-9.567, 5.524, 0.0], [0.0, 0.0, 45.974]], "sites_fractional": [["Ga", 0.0139, 0.4982, 0.6073], ["Ga", 0.156, 0.8275, 0.6097], ["Ga", 0.0017, 0.0042, 0.6112], ["Ga", 0.164, 0.3302, 0.6132], ["Ga", 0.3381, 0.6798, 0.6105], ["Ga", 0.3367, 0.1601, 0.612], ["Ga", 0.4868, 0.4899, 0.6118], ["Ga", 0.67, 0.826, 0.6102], ["Ga", 0.5027, 0.0025, 0.6117], ["Ga", 0.6723, 0.3448, 0.611], ["Ga", 0.8351, 0.6682, 0.6115], ["Ga", 0.8229, 0.1576, 0.6088], ["N", 0.1719, 0.6726, 0.5945], ["N", 0.3312, 0.9926, 0.5972], ["N", 0.1724, 0.169, 0.5979], ["N", 0.3263, 0.502, 0.5981], ["N", 0.5096, 0.84, 0.5965], ["N", 0.4987, 0.3307, 0.5972], ["N", 0.6617, 0.6545, 0.597], ["N", 0.8329, 0.9955, 0.5961], ["N", 0.663, 0.1719, 0.5965], ["N", 0.8445, 0.5058, 0.597], ["N", 0.9951, 0.836, 0.5962], ["N", 0.9968, 0.3215, 0.5963], ["Ga", 0.1682, 0.6684, 0.553], ["Ga", 0.3333, 0.9989, 0.5544], ["Ga", 0.1678, 0.1674, 0.5548], ["Ga", 0.3319, 0.5001, 0.5548], ["Ga", 0.5016, 0.8348, 0.5541], ["Ga", 0.4996, 0.3329, 0.5545], ["Ga", 0.6659, 0.6645, 0.5544], ["Ga", 0.8335, 0.9989, 0.5538], ["Ga", 0.6654, 0.1674, 0.554], ["Ga", 0.8347, 0.5012, 0.5542], ["Ga", 0.999, 0.8338, 0.5539], ["Ga", 0.0001, 0.331, 0.5538], ["N", 0.0, 0.5, 0.5399], ["N", 0.1667, 0.8333, 0.5399], ["N", 0.0, 0.0, 0.5399], ["N", 0.1667, 0.3333, 0.5399], ["N", 0.3333, 0.6667, 0.5399], ["N", 0.3333, 0.1667, 0.5399], ["N", 0.5, 0.5, 0.5399], ["N", 0.6667, 0.8333, 0.5399], ["N", 0.5, 0.0, 0.5399], ["N", 0.6667, 0.3333, 0.5399], ["N", 0.8333, 0.6667, 0.5399], ["N", 0.8333, 0.1667, 0.5399], ["Ga", 0.0, 0.5, 0.4973], ["Ga", 0.1667, 0.8333, 0.4973], ["Ga", 0.0, 0.0, 0.4973], ["Ga", 0.1667, 0.3333, 0.4973], ["Ga", 0.3333, 0.6667, 0.4973], ["Ga", 0.3333, 0.1667, 0.4973], ["Ga", 0.5, 0.5, 0.4973], ["Ga", 0.6667, 0.8333, 0.4973], ["Ga", 0.5, 0.0, 0.4973], ["Ga", 0.6667, 0.3333, 0.4973], ["Ga", 0.8333, 0.6667, 0.4973], ["Ga", 0.8333, 0.1667, 0.4973], ["N", 0.1667, 0.6667, 0.4834], ["N", 0.3333, 1.0, 0.4834], ["N", 0.1667, 0.1667, 0.4834], ["N", 0.3333, 0.5, 0.4834], ["N", 0.5, 0.8333, 0.4834], ["N", 0.5, 0.3333, 0.4834], ["N", 0.6667, 0.6667, 0.4834], ["N", 0.8333, 1.0, 0.4834], ["N", 0.6667, 0.1667, 0.4834], ["N", 0.8333, 0.5, 0.4834], ["N", 0.0, 0.8333, 0.4834], ["N", 1.0, 0.3333, 0.4834], ["Ga", 0.1667, 0.6667, 0.4408], ["Ga", 0.3333, 1.0, 0.4408], ["Ga", 0.1667, 0.1667, 0.4408], ["Ga", 0.3333, 0.5, 0.4408], ["Ga", 0.5, 0.8333, 0.4408], ["Ga", 0.5, 0.3333, 0.4408], ["Ga", 0.6667, 0.6667, 0.4408], ["Ga", 0.8333, 1.0, 0.4408], ["Ga", 0.6667, 0.1667, 0.4408], ["Ga", 0.8333, 0.5, 0.4408], ["Ga", 0.0, 0.8333, 0.4408], ["Ga", 1.0, 0.3333, 0.4408], ["N", 0.0, 0.5, 0.4269], ["N", 0.1667, 0.8333, 0.4269], ["N", 0.0, 0.0, 0.4269], ["N", 0.1667, 0.3333, 0.4269], ["N", 0.3333, 0.6667, 0.4269], ["N", 0.3333, 0.1667, 0.4269], ["N", 0.5, 0.5, 0.4269], ["N", 0.6667, 0.8333, 0.4269], ["N", 0.5, 0.0, 0.4269], ["N", 0.6667, 0.3333, 0.4269], ["N", 0.8333, 0.6667, 0.4269], ["N", 0.8333, 0.1667, 0.4269], ["Ga", 0.0, 0.5, 0.3843], ["Ga", 0.1667, 0.8333, 0.3843], ["Ga", 0.0, 0.0, 0.3843], ["Ga", 0.1667, 0.3333, 0.3843], ["Ga", 0.3333, 0.6667, 0.3843], ["Ga", 0.3333, 0.1667, 0.3843], ["Ga", 0.5, 0.5, 0.3843], ["Ga", 0.6667, 0.8333, 0.3843], ["Ga", 0.5, 0.0, 0.3843], ["Ga", 0.6667, 0.3333, 0.3843], ["Ga", 0.8333, 0.6667, 0.3843], ["Ga", 0.8333, 0.1667, 0.3843], ["N", 0.1667, 0.6667, 0.3704], ["N", 0.3333, 1.0, 0.3704], ["N", 0.1667, 0.1667, 0.3704], ["N", 0.3333, 0.5, 0.3704], ["N", 0.5, 0.8333, 0.3704], ["N", 0.5, 0.3333, 0.3704], ["N", 0.6667, 0.6667, 0.3704], ["N", 0.8333, 1.0, 0.3704], ["N", 0.6667, 0.1667, 0.3704], ["N", 0.8333, 0.5, 0.3704], ["N", 0.0, 0.8333, 0.3704], ["N", 1.0, 0.3333, 0.3704], ["H", 0.3333, 1.0, 0.3482], ["H", 0.1667, 0.1667, 0.3482], ["H", 0.3333, 0.5, 0.3482], ["H", 0.5, 0.8333, 0.3482], ["H", 0.6667, 0.6667, 0.3482], ["H", 0.6667, 0.1667, 0.3482], ["H", 0.8333, 0.5, 0.3482], ["H", 0.0, 0.8333, 0.3482], ["H", 1.0, 0.3333, 0.3482], ["Ga", 0.9958, 0.4977, 0.9993], ["Ga", 0.165, 0.8361, 0.9992], ["Ga", 0.9993, 0.0012, 0.0019], ["Ga", 0.1703, 0.3348, 0.9982], ["Ga", 0.3255, 0.6671, 0.0011], ["Ga", 0.3336, 0.1666, 0.0003], ["Ga", 0.4956, 0.5014, 0.0011], ["Ga", 0.6604, 0.8319, 0.9959], ["Ga", 0.4992, 0.0026, 0.9998], ["Ga", 0.6649, 0.3387, 0.9974], ["Ga", 0.8364, 0.6719, 0.002], ["Ga", 0.8274, 0.1664, 0.9995], ["N", 0.159, 0.6672, 0.0141], ["N", 0.3321, 0.9997, 0.014], ["N", 0.1684, 0.1699, 0.0141], ["N", 0.3293, 0.5009, 0.0141], ["N", 0.4978, 0.8338, 0.0131], ["N", 0.4999, 0.3358, 0.0136], ["N", 0.6648, 0.6699, 0.0131], ["N", 0.8262, 0.9982, 0.0126], ["N", 0.6656, 0.1727, 0.0131], ["N", 0.8311, 0.5006, 0.0138], ["N", 0.0021, 0.8369, 0.0151], ["N", 0.0001, 0.3309, 0.0123], ["Ga", 0.1651, 0.6669, 0.0563], ["Ga", 0.3329, 0.9996, 0.0563], ["Ga", 0.1675, 0.1679, 0.0564], ["Ga", 0.3322, 0.4995, 0.0565], ["Ga", 0.5005, 0.8336, 0.0558], ["Ga", 0.5007, 0.3336, 0.0561], ["Ga", 0.6663, 0.668, 0.056], ["Ga", 0.8312, 0.9991, 0.0557], ["Ga", 0.6666, 0.1681, 0.0559], ["Ga", 0.8328, 0.4994, 0.0561], ["Ga", 0.0011, 0.8338, 0.057], ["Ga", 0.0005, 0.333, 0.0556], ["N", 0.0, 0.5, 0.0704], ["N", 0.1667, 0.8333, 0.0704], ["N", 0.0, 0.0, 0.0704], ["N", 0.1667, 0.3333, 0.0704], ["N", 0.3333, 0.6667, 0.0704], ["N", 0.3333, 0.1667, 0.0704], ["N", 0.5, 0.5, 0.0704], ["N", 0.6667, 0.8333, 0.0704], ["N", 0.5, 0.0, 0.0704], ["N", 0.6667, 0.3333, 0.0704], ["N", 0.8333, 0.6667, 0.0704], ["N", 0.8333, 0.1667, 0.0704], ["Ga", 0.0, 0.5, 0.113], ["Ga", 0.1667, 0.8333, 0.113], ["Ga", 0.0, 0.0, 0.113], ["Ga", 0.1667, 0.3333, 0.113], ["Ga", 0.3333, 0.6667, 0.113], ["Ga", 0.3333, 0.1667, 0.113], ["Ga", 0.5, 0.5, 0.113], ["Ga", 0.6667, 0.8333, 0.113], ["Ga", 0.5, 0.0, 0.113], ["Ga", 0.6667, 0.3333, 0.113], ["Ga", 0.8333, 0.6667, 0.113], ["Ga", 0.8333, 0.1667, 0.113], ["N", 0.1667, 0.6667, 0.1269], ["N", 0.3333, 1.0, 0.1269], ["N", 0.1667, 0.1667, 0.1269], ["N", 0.3333, 0.5, 0.1269], ["N", 0.5, 0.8333, 0.1269], ["N", 0.5, 0.3333, 0.1269], ["N", 0.6667, 0.6667, 0.1269], ["N", 0.8333, 1.0, 0.1269], ["N", 0.6667, 0.1667, 0.1269], ["N", 0.8333, 0.5, 0.1269], ["N", 0.0, 0.8333, 0.1269], ["N", 1.0, 0.3333, 0.1269], ["Ga", 0.1667, 0.6667, 0.1695], ["Ga", 0.3333, 1.0, 0.1695], ["Ga", 0.1667, 0.1667, 0.1695], ["Ga", 0.3333, 0.5, 0.1695], ["Ga", 0.5, 0.8333, 0.1695], ["Ga", 0.5, 0.3333, 0.1695], ["Ga", 0.6667, 0.6667, 0.1695], ["Ga", 0.8333, 1.0, 0.1695], ["Ga", 0.6667, 0.1667, 0.1695], ["Ga", 0.8333, 0.5, 0.1695], ["Ga", 0.0, 0.8333, 0.1695], ["Ga", 1.0, 0.3333, 0.1695], ["N", 0.0, 0.5, 0.1834], ["N", 0.1667, 0.8333, 0.1834], ["N", 0.0, 0.0, 0.1834], ["N", 0.1667, 0.3333, 0.1834], ["N", 0.3333, 0.6667, 0.1834], ["N", 0.3333, 0.1667, 0.1834], ["N", 0.5, 0.5, 0.1834], ["N", 0.6667, 0.8333, 0.1834], ["N", 0.5, 0.0, 0.1834], ["N", 0.6667, 0.3333, 0.1834], ["N", 0.8333, 0.6667, 0.1834], ["N", 0.8333, 0.1667, 0.1834], ["Ga", 0.0, 0.5, 0.226], ["Ga", 0.1667, 0.8333, 0.226], ["Ga", 0.0, 0.0, 0.226], ["Ga", 0.1667, 0.3333, 0.226], ["Ga", 0.3333, 0.6667, 0.226], ["Ga", 0.3333, 0.1667, 0.226], ["Ga", 0.5, 0.5, 0.226], ["Ga", 0.6667, 0.8333, 0.226], ["Ga", 0.5, 0.0, 0.226], ["Ga", 0.6667, 0.3333, 0.226], ["Ga", 0.8333, 0.6667, 0.226], ["Ga", 0.8333, 0.1667, 0.226], ["N", 0.1667, 0.6667, 0.2399], ["N", 0.3333, 1.0, 0.2399], ["N", 0.1667, 0.1667, 0.2399], ["N", 0.3333, 0.5, 0.2399], ["N", 0.5, 0.8333, 0.2399], ["N", 0.5, 0.3333, 0.2399], ["N", 0.6667, 0.6667, 0.2399], ["N", 0.8333, 1.0, 0.2399], ["N", 0.6667, 0.1667, 0.2399], ["N", 0.8333, 0.5, 0.2399], ["N", 0.0, 0.8333, 0.2399], ["N", 1.0, 0.3333, 0.2399], ["H", 0.3333, 1.0, 0.2621], ["H", 0.1667, 0.1667, 0.2621], ["H", 0.3333, 0.5, 0.2621], ["H", 0.5, 0.8333, 0.2621], ["H", 0.6667, 0.6667, 0.2621], ["H", 0.6667, 0.1667, 0.2621], ["H", 0.8333, 0.5, 0.2621], ["H", 0.0, 0.8333, 0.2621], ["H", 1.0, 0.3333, 0.2621], ["O", 0.9485, 0.0029, 0.907], ["Y", 0.663, 0.6818, 0.8718], ["Er", 0.9442, 0.1751, 0.676], ["O", 0.6317, 0.8239, 0.9546], ["Y", 0.3768, 0.5955, 0.8087], ["O", 0.3929, 0.0258, 0.8533], ["O", 0.4844, 0.5029, 0.9605], ["O", 0.6624, 0.9006, 0.7657], ["O", 0.1741, 0.681, 0.6935], ["O", 0.5981, 0.6812, 0.8237], ["O", 0.1609, 0.8365, 0.8997], ["O", 0.4357, 0.8932, 0.714], ["O", 0.1405, 0.7787, 0.8378], ["O", 0.9385, 0.4497, 0.8379], ["O", 0.1098, 0.8009, 0.6493], ["O", 0.4298, 0.8296, 0.8175], ["Y", 0.4323, 0.6584, 0.9312], ["O", 0.1514, 0.431, 0.7927], ["Er", 0.3462, 0.0062, 0.9316], ["O", 0.185, 0.7736, 0.7733], ["Y", 0.2632, 0.7053, 0.7359], ["O", 0.0277, 0.0911, 0.709], ["O", 0.2415, 0.5833, 0.9009], ["Y", 0.9825, 0.852, 0.931], ["Er", 0.9599, 0.568, 0.67], ["Y", 0.9166, 0.6262, 0.8638], ["O", 0.816, 0.6778, 0.9022], ["Er", 0.0888, 0.5992, 0.8068], ["Er", 0.348, 0.3149, 0.9327], ["O", 0.4481, 0.4667, 0.6518], ["O", 0.4793, 0.6515, 0.7005], ["Er", 0.6559, 0.9172, 0.8191], ["O", 0.432, 0.8565, 0.9108], ["O", 0.8598, 0.6546, 0.8062], ["Y", 0.678, 0.5496, 0.9377], ["O", 0.9411, 0.859, 0.8572], ["Er", 0.5951, 0.7055, 0.7416], ["O", 0.63, 0.1755, 0.904], ["Y", 0.9657, 0.8692, 0.6828], ["O", 0.8969, 0.5791, 0.7144], ["Er", 0.1917, 0.0454, 0.7453], ["O", 0.3019, 0.1451, 0.9023], ["O", 0.2907, 0.65, 0.9622], ["Y", 0.8935, 0.0626, 0.8674], ["Er", 0.2953, 0.8964, 0.674], ["O", 0.1568, 0.3115, 0.6561], ["Y", 0.2494, 0.3915, 0.7515], ["O", 0.3398, 0.2705, 0.7261], ["Er", 0.6718, 0.2133, 0.675], ["O", 0.6986, 0.3832, 0.6508], ["O", 0.0023, 0.0048, 0.9627], ["Y", 0.1819, 0.9967, 0.8673], ["O", 0.8908, 0.0238, 0.8146], ["O", 0.2344, 0.5864, 0.8423], ["O", 0.6449, 0.5473, 0.7589], ["O", 0.185, 0.3211, 0.9565], ["Er", 0.6335, 0.5047, 0.8102], ["O", 0.3862, 0.6251, 0.7606], ["O", 0.8488, 0.6941, 0.9622], ["O", 0.5127, 0.5417, 0.9044], ["Y", 0.9087, 0.3851, 0.7314], ["Er", 0.877, 0.6556, 0.7556], ["O", 0.8224, 0.1959, 0.7617], ["Er", 0.8152, 0.2993, 0.8022], ["O", 0.6744, 0.7923, 0.6499], ["O", 0.6759, 0.369, 0.9567], ["O", 0.8398, 0.6726, 0.6531], ["O", 0.3369, 0.1255, 0.6516], ["Er", 0.6338, 0.997, 0.929], ["O", 0.0999, 0.2481, 0.8557], ["Y", 0.8907, 0.0365, 0.7489], ["O", 0.5079, 0.0122, 0.6535], ["Er", 0.9916, 0.1619, 0.9381], ["O", 0.6292, 0.3105, 0.7965], ["O", 0.1665, 0.8444, 0.958], ["O", 0.9567, 0.5116, 0.8988], ["O", 0.0062, 0.0277, 0.6517], ["Y", 0.1618, 0.2391, 0.8119], ["Er", 0.8229, 0.3367, 0.9287], ["Y", 0.5758, 0.8735, 0.6767], ["O", 0.1859, 0.0456, 0.8169], ["O", 0.1868, 0.9765, 0.7015], ["Er", 0.6011, 0.0467, 0.7419], ["O", 0.9212, 0.2378, 0.9004], ["Er", 0.2442, 0.1954, 0.6803], ["O", 0.9248, 0.4926, 0.7725], ["Y", 0.3225, 0.9495, 0.8054], ["O", 0.5063, 0.0159, 0.9601], ["O", 0.3688, 0.7317, 0.6499], ["Y", 0.3235, 0.7866, 0.8671], ["Y", 0.6348, 0.6036, 0.6741], ["O", 0.6703, 0.8851, 0.8676], ["O", 0.3888, 0.3963, 0.7979], ["O", 0.976, 0.8853, 0.7609], ["Y", 0.1328, 0.6478, 0.9325], ["O", 0.3484, 0.1666, 0.9604], ["O", 0.6447, 0.2505, 0.723], ["Y", 0.2531, 0.5385, 0.674], ["O", 0.3972, 0.0754, 0.7634], ["O", 0.8148, 0.1618, 0.9577], ["Er", 0.5938, 0.2081, 0.8609], ["O", 0.7766, 0.1167, 0.6476], ["Y", 0.5276, 0.3045, 0.7533], ["Er", 0.0758, 0.4249, 0.8724], ["O", 0.7727, 0.7733, 0.7116], ["O", 0.679, 0.4778, 0.855], ["O", 0.7356, 0.0479, 0.707], ["O", 0.1101, 0.1737, 0.766], ["O", 0.981, 0.4799, 0.9594], ["O", 0.08, 0.5067, 0.6443], ["Er", 0.9681, 0.8792, 0.811], ["O", 0.1438, 0.4563, 0.7223], ["O", 0.7024, 0.1318, 0.8343], ["O", 0.8925, 0.341, 0.6858]]}, "definitions": "The barrier for holes is the channel's valence edge less the insulator's, and that for electrons is the insulator's conduction edge less the channel's. By our own rule, the glass's valence edge passes over one filled level for every 20 anions, which in oxides usually puts it 0.2 to 0.7 eV under the highest, and with nitrogen can put it further. Its conduction edge passes over up to as many empty levels that are spread over fewer than ten atoms.", "run_times": ["r²SCAN and HSE06 on the channel's crystal in our DFT code (4 atoms): 11 s on 16 vCPUs (Intel Xeon).", "melt, quench and vibrations of the glass with PET-MAD, 6 runs (100 atoms): 722 to 1,623 s each on 4 vCPUs (Intel Xeon).", "r²SCAN relaxation of the glass in our DFT code, 6 runs (100 atoms): 269 to 690 s each on 16 vCPUs (Intel Xeon).", "levels of the glass in our DFT code, once with HSE06 and twice with dielectric-dependent PBE0, 6 runs (100 atoms): 216 to 736 s each on 16 vCPUs (AMD EPYC, Intel Xeon).", "melt and quench of the insulator on the channel with PET-MAD, 10 runs (282 atoms): 687 to 2,097 s each on 16 vCPUs (AMD EPYC, Intel Xeon).", "r²SCAN relaxation of the stack in our DFT code, 10 runs (372 atoms): 693 to 1,261 s each on 16 vCPUs (Intel Xeon)."]}